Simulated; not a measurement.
{"material": "amorphous Zr₂Al₂O₇", "defect": "interstitial Co", "method": "These results are calculated by density functional theory, in the hybrid HSE06 unless a key names another functional. The film is modelled by 6 periodic cells, with no surface, which were chosen from 8 for a low energy and a wide gap. First the learned potential PET-MAD-S 1.6 quenched them from the melt at about 60 K/ps, with springs to keep hot anions from pairing. r²SCAN then aged each by keeping whichever of over 100 local disturbances lowered it, and r²SCAN+rVV10 relaxed it to zero stress. Plain r²SCAN then relaxed its atoms once more. Each site is a random hollow of a cell. The film only relaxes about the defect, and isn't melted or annealed with it, so an impurity that was there during growth may be bonded otherwise. The search can move the defect by a bond or more, and to another place at each charge. Our plane-wave PAW DFT code relaxed each charge at fixed volume and spin, first in r²SCAN (500 eV) from distorted starts and from the neighbouring charges' structures, and then in HSE06 (450 eV) from the best of those, and at some sites also from the bond that two holes make in the cell with nothing added, at Γ. Spin–orbit coupling and zero-point motion are left out. Charged cells have Kumagai and Oba's correction, and vertical levels that of Gake et al., both in our own code, with the film's dielectric constants from perturbation theory in r²SCAN, at Γ in one to three of its cells. A carrier that is trapped away from the defect gets a point charge of its own, even in a neutral cell. Where such a neutral has one pair and no spin, the defect's point charge is shifted by the dipole of the ions' moves. With a distant carrier the correction is rough, and can be off by more than the error stated below.", "known_error": "In our tests, mostly on vacancies, H and main-group guests in oxides and nitrides, a site's thermodynamic level in HSE06 moved by 0.05 eV in VASP at the same structures (root mean square), by 0.2 in a cell four times as large, and by 0.2 with 60% more starts, which moved a mean of six sites by 0.1. Most hardly moved, and a few by 1 eV or more. Those starts moved HSE06's vertical levels by 0.4 eV, and formation energies in both HSE06 and r²SCAN by 0.2, apart from two sites in Si₃N₄. Where we compared them, HSE06's gaps of such cells lay from about 1.5 eV under measured ones (SiO₂ and AlN) to about 1 over (Nb₂O₅), so whether a level near an edge is in a real film's gap isn't settled.", "check_against_measurements": "In HSE06, eleven vertical levels in amorphous oxides were 0.9 eV from measured absorption, photoemission and detrapping energies (root mean square), which misses our bar of 0.6, though an absorption also has the attraction that these leave out. The error in a change was 1.2 eV, against 2.1 for predicting none. HSE06's thermodynamic levels in two silicate glasses failed against redox potentials in melts: under 80% of pairs were in order, and changes were worse than predicting none. A melt compensates each charge and these cells don't, and the errors follow the defect's charge, by about 1 eV for each unit.", "definitions": "A level is the Fermi level at which two relaxed charges are equal in energy, whatever barrier lies between them. A vertical level keeps the atoms of its first charge, and has no attraction between electron and hole. Each method's edges are its own highest filled and lowest empty levels of the same cell with nothing added. They can be tail states, and they and the film's own traps can lie on the miscoordinated atoms that a fast quench leaves. U is the level at which a charge gains an electron less that at which it loses one. It is given only at sites where every carrier is on or beside the defect, and the spin on the Co changes in both steps with no bond between anions made or broken, so its mean needn't be the difference of the mean levels. A carrier counts as spread if under about half of it lies in a sphere of 15 atoms' volume. So small a cell can't hold a shallow, hydrogen-like state. A state with no unpaired electron is spin-restricted. Each method has its own state of each charge, which is the lowest that it found before any correction, except that one with a spread carrier has to be 0.7 eV lower to count, and one with a carrier trapped elsewhere 0.5 eV. Charges that weren't tried can be lower, as the film itself can trap further carriers. A bond is any contact within 0.45 Å of the covalent radii's sum that no third atom bridges at over 80°. But two cations, or two anions, that have two N or O neighbours in common count as bonded only if they share a filled orbital near the gap. Formation energies have the Fermi level at the method's own valence edge, and exchange atoms with fcc Co. They leave out what the glass itself gained, where undoing the defect shows a gain. If the Co held all the change, its formal valence would be the charge.", "charges_tried": ["+4", "+3", "+2", "+1", "0"], "sites": 6, "levels": [{"charges": "+4/+3", "above_valence_edge_in_hse06_ev": {"mean": 0.67, "standard_deviation": 0.39, "sites": 6}, "below_conduction_edge_in_hse06_ev": {"mean": 4.6, "standard_deviation": 0.42, "sites": 6}, "above_valence_edge_by_site_in_hse06_ev": [0.34, 0.51, 0.7, 0.82, 0.3, 1.36], "above_valence_edge_where_all_carriers_are_on_or_beside_the_defect_in_hse06_ev": {"mean": 0.38, "standard_deviation": 0.11, "sites": 3}, "above_valence_edge_in_r2scan_ev": {"mean": -0.3, "standard_deviation": 0.4, "sites": 6}, "notes_on_hse06": ["At 3 of the 6 sites a carrier lies mainly on the film's atoms beyond the defect's first neighbours at charge +4, in a trap that the film has anyway or that the defect made."]}, {"charges": "+3/+2", "above_valence_edge_in_hse06_ev": {"mean": 1.09, "standard_deviation": 0.45, "sites": 6}, "below_conduction_edge_in_hse06_ev": {"mean": 4.19, "standard_deviation": 0.52, "sites": 6}, "above_valence_edge_by_site_in_hse06_ev": [1.1, 1.74, 1.15, 0.7, 1.35, 0.48], "above_valence_edge_in_r2scan_ev": {"mean": 0.79, "standard_deviation": 0.47, "sites": 6}}, {"charges": "+2/+1", "above_valence_edge_in_hse06_ev": {"mean": 3.39, "standard_deviation": 0.45, "sites": 6}, "below_conduction_edge_in_hse06_ev": {"mean": 1.88, "standard_deviation": 0.47, "sites": 6}, "above_valence_edge_by_site_in_hse06_ev": [2.79, 3.85, 3.1, 3.72, 3.08, 3.8], "above_valence_edge_in_r2scan_ev": {"mean": 2.31, "standard_deviation": 0.43, "sites": 6}}, {"charges": "+1/0", "above_valence_edge_in_hse06_ev": {"mean": 4.36, "standard_deviation": 0.29, "sites": 6}, "below_conduction_edge_in_hse06_ev": {"mean": 0.91, "standard_deviation": 0.22, "sites": 6}, "above_valence_edge_by_site_in_hse06_ev": [4.36, 4.63, 3.87, 4.35, 4.3, 4.68], "above_valence_edge_where_all_carriers_are_on_or_beside_the_defect_in_hse06_ev": {"mean": 4.38, "standard_deviation": 0.37, "sites": 4}, "above_valence_edge_in_r2scan_ev": {"mean": 3.36, "standard_deviation": 0.25, "sites": 6}, "notes_on_hse06": ["At 2 of the 6 sites a carrier lies mainly on the film's atoms beyond the defect's first neighbours at charge 0, in a trap that the film has anyway or that the defect made."]}, {"charges": "+4/+2", "above_valence_edge_in_hse06_ev": {"mean": 0.88, "standard_deviation": 0.15, "sites": 6}, "below_conduction_edge_in_hse06_ev": {"mean": 4.39, "standard_deviation": 0.26, "sites": 6}, "above_valence_edge_by_site_in_hse06_ev": [0.72, 1.13, 0.93, 0.76, 0.82, 0.92], "above_valence_edge_where_all_carriers_are_on_or_beside_the_defect_in_hse06_ev": {"mean": 0.89, "standard_deviation": 0.21, "sites": 3}, "above_valence_edge_in_r2scan_ev": {"mean": 0.24, "standard_deviation": 0.43, "sites": 6}, "notes_on_hse06": ["At 3 of the 6 sites a carrier lies mainly on the film's atoms beyond the defect's first neighbours at charge +4, in a trap that the film has anyway or that the defect made."]}], "vertical_levels": [{"from_charge": "+4", "to_charge": "+3", "above_valence_edge_in_hse06_ev": {"mean": 1.28, "standard_deviation": 0.14, "sites": 3}, "below_conduction_edge_in_hse06_ev": {"mean": 4.05, "standard_deviation": 0.34, "sites": 3}, "above_valence_edge_by_site_in_hse06_ev": [1.15, 1.43, null, null, 1.25, null], "notes_on_hse06": ["At 3 of the 6 sites there is no value, as a carrier lay away from the defect, the orbital nearest the gap wasn't the defect's, the changed state wasn't found on it, or a calculation failed. Any mean leaves such sites out."]}, {"from_charge": "+3", "to_charge": "+4", "above_valence_edge_in_hse06_ev": {"mean": -0.5, "standard_deviation": 0.24, "sites": 2}, "below_conduction_edge_in_hse06_ev": {"mean": 5.71, "standard_deviation": 0.09, "sites": 2}, "above_valence_edge_by_site_in_hse06_ev": [null, -0.33, null, null, -0.66, null], "notes_on_hse06": ["At 4 of the 6 sites there is no value, as a carrier lay away from the defect, the orbital nearest the gap wasn't the defect's, the changed state wasn't found on it, or a calculation failed. Any mean leaves such sites out.", "At 2 of the 6 sites it lies within the valence band."]}, {"from_charge": "+3", "to_charge": "+2", "above_valence_edge_in_hse06_ev": {"mean": 2.86, "standard_deviation": 0.86, "sites": 6}, "below_conduction_edge_in_hse06_ev": {"mean": 2.41, "standard_deviation": 0.87, "sites": 6}, "above_valence_edge_by_site_in_hse06_ev": [3.14, 4.07, 2.38, 2.27, 3.53, 1.79]}, {"from_charge": "+2", "to_charge": "+3", "above_valence_edge_in_hse06_ev": {"mean": -0.45, "standard_deviation": 0.34, "sites": 5}, "below_conduction_edge_in_hse06_ev": {"mean": 5.78, "standard_deviation": 0.43, "sites": 5}, "above_valence_edge_by_site_in_hse06_ev": [-0.67, 0.01, -0.18, -0.7, null, -0.72], "notes_on_hse06": ["At 4 of the 6 sites it lies within the valence band.", "At 1 of the 6 sites there is no value, as a carrier lay away from the defect, the orbital nearest the gap wasn't the defect's, the changed state wasn't found on it, or a calculation failed. Any mean leaves such sites out."]}, {"from_charge": "+2", "to_charge": "+1", "above_valence_edge_in_hse06_ev": {"mean": 4.56, "standard_deviation": 0.4, "sites": 6}, "below_conduction_edge_in_hse06_ev": {"mean": 0.71, "standard_deviation": 0.39, "sites": 6}, "above_valence_edge_by_site_in_hse06_ev": [4.2, 4.79, 4.26, 4.93, 4.14, 5.02]}, {"from_charge": "+1", "to_charge": "+2", "above_valence_edge_in_hse06_ev": {"mean": 1.88, "standard_deviation": 0.29, "sites": 6}, "below_conduction_edge_in_hse06_ev": {"mean": 3.4, "standard_deviation": 0.44, "sites": 6}, "above_valence_edge_by_site_in_hse06_ev": [1.5, 1.67, 1.75, 2.28, 1.97, 2.09]}, {"from_charge": "+1", "to_charge": "0", "above_valence_edge_in_hse06_ev": {"mean": 5.37, "sites": 1}, "below_conduction_edge_in_hse06_ev": {"mean": 0.17, "sites": 1}, "above_valence_edge_by_site_in_hse06_ev": [5.37, null, null, null, null, null], "notes_on_hse06": ["At 5 of the 6 sites there is no value, as a carrier lay away from the defect, the orbital nearest the gap wasn't the defect's, the changed state wasn't found on it, or a calculation failed. Any mean leaves such sites out."]}, {"from_charge": "0", "to_charge": "+1", "above_valence_edge_in_hse06_ev": {"mean": 3.07, "standard_deviation": 0.28, "sites": 4}, "below_conduction_edge_in_hse06_ev": {"mean": 2.3, "standard_deviation": 0.13, "sites": 4}, "above_valence_edge_by_site_in_hse06_ev": [3.16, 3.34, 2.68, null, null, 3.11], "notes_on_hse06": ["At 2 of the 6 sites there is no value, as a carrier lay away from the defect, the orbital nearest the gap wasn't the defect's, the changed state wasn't found on it, or a calculation failed. Any mean leaves such sites out."]}], "u_by_charge_in_hse06_ev": {"+3": {"mean": 1.01, "standard_deviation": 0.23, "sites": 3}, "+2": {"mean": 2.3, "standard_deviation": 0.7, "sites": 6}, "+1": {"mean": 1.0, "standard_deviation": 0.39, "sites": 4}}, "states_in_hse06": [{"charge": "+4", "sites_by_where_its_carriers_lie": {"on or beside the defect": 3, "some trapped elsewhere in the film": 3}, "sites_where_it_is_the_lowest_of_the_charges_tried_somewhere_in_the_gap": 6, "sites_by_unpaired_electrons": {"1": 3, "3": 3}, "sites_by_element_with_most_spin": {"Co": 6}, "sites_with_a_new_bond_between_anions": {"O–O": 3}, "the_guests_spin_and_bonds_are_of": "the 3 of these sites with no carrier elsewhere", "spin_on_the_added_Co_where_the_state_has_unpaired_electrons": {"mean": 0.93, "standard_deviation": 0.09, "sites": 3}, "bonds_of_the_added_Co": {"O": {"mean_number": 6.0, "mean_length_angstrom": 1.87}}, "formation_energy_in_r2scan_ev": {"mean": -3.17, "standard_deviation": 0.93, "sites": 6}}, {"charge": "+3", "sites_by_where_its_carriers_lie": {"on or beside the defect": 6}, "sites_where_it_is_the_lowest_of_the_charges_tried_somewhere_in_the_gap": 4, "sites_by_unpaired_electrons": {"0": 3, "4": 2, "2": 1}, "sites_by_element_with_most_spin": {"Co": 3}, "spin_on_the_added_Co_where_the_state_has_unpaired_electrons": {"mean": 2.73, "standard_deviation": 0.68, "sites": 3}, "bonds_of_the_added_Co": {"O": {"mean_number": 5.3, "mean_length_angstrom": 1.93}}, "formation_energy_in_r2scan_ev": {"mean": -3.47, "standard_deviation": 0.78, "sites": 6}}, {"charge": "+2", "sites_by_where_its_carriers_lie": {"on or beside the defect": 6}, "sites_where_it_is_the_lowest_of_the_charges_tried_somewhere_in_the_gap": 6, "sites_by_unpaired_electrons": {"3": 6}, "sites_by_element_with_most_spin": {"Co": 6}, "spin_on_the_added_Co_where_the_state_has_unpaired_electrons": {"mean": 2.71, "standard_deviation": 0.03, "sites": 6}, "bonds_of_the_added_Co": {"O": {"mean_number": 5.0, "mean_length_angstrom": 2.07}}, "formation_energy_in_r2scan_ev": {"mean": -2.69, "standard_deviation": 0.76, "sites": 6}}, {"charge": "+1", "sites_by_where_its_carriers_lie": {"on or beside the defect": 6}, "sites_where_it_is_the_lowest_of_the_charges_tried_somewhere_in_the_gap": 6, "sites_by_unpaired_electrons": {"2": 6}, "sites_by_element_with_most_spin": {"Co": 6}, "spin_on_the_added_Co_where_the_state_has_unpaired_electrons": {"mean": 1.99, "standard_deviation": 0.06, "sites": 6}, "bonds_of_the_added_Co": {"O": {"mean_number": 4.3, "mean_length_angstrom": 2.14}, "Zr": {"mean_number": 0.2, "mean_length_angstrom": 2.65}}, "formation_energy_in_r2scan_ev": {"mean": -0.37, "standard_deviation": 0.35, "sites": 6}}, {"charge": "0", "sites_by_where_its_carriers_lie": {"on or beside the defect": 4, "some trapped elsewhere in the film": 2}, "sites_where_it_is_the_lowest_of_the_charges_tried_somewhere_in_the_gap": 6, "sites_by_unpaired_electrons": {"1": 4, "3": 2}, "sites_by_element_with_most_spin": {"Co": 6}, "the_guests_spin_and_bonds_are_of": "the 4 of these sites with no carrier elsewhere", "spin_on_the_added_Co_where_the_state_has_unpaired_electrons": {"mean": 1.55, "standard_deviation": 0.09, "sites": 4}, "bonds_of_the_added_Co": {"O": {"mean_number": 3.8, "mean_length_angstrom": 2.11}, "Zr": {"mean_number": 1.0, "mean_length_angstrom": 2.62}, "Al": {"mean_number": 0.2, "mean_length_angstrom": 2.51}}, "formation_energy_in_r2scan_ev": {"mean": 2.99, "standard_deviation": 0.16, "sites": 6}}], "film": {"cells": 6, "atoms_in_a_cell": {"Al": 20, "O": 70, "Zr": 20}, "atoms_of_all_its_cells_by_number_of_bonds_in_r2scan": {"Al": {"4": 47, "5": 56, "6": 17}, "O": {"2": 7, "3": 295, "4": 111, "5": 7}, "Zr": {"5": 6, "6": 38, "7": 58, "8": 18}}, "density_in_r2scan_rvv10_g_per_cm3": 4.6, "static_dielectric_constant_in_r2scan": 15.85, "electronic_dielectric_constant_in_r2scan": 3.96, "gap_in_hse06_ev": 5.27, "gap_in_r2scan_ev": 4.08, "cells_found_to_trap_one_hole_stably_with_nothing_added_in_hse06": "6 of 6", "level_of_that_hole_above_valence_edge_in_hse06_ev": {"mean": 0.92, "standard_deviation": 0.11, "sites": 6}, "cells_found_to_trap_one_electron_stably_with_nothing_added_in_hse06": "6 of 6", "level_of_that_electron_above_valence_edge_in_hse06_ev": {"mean": 4.69, "standard_deviation": 0.18, "sites": 6}}, "run_times": ["a batch of r²SCAN relaxations in our DFT code, 196 runs (110 to 111 atoms): 10 to 795 s each on 16 vCPUs (AMD EPYC, Intel Xeon).", "a batch of HSE06 relaxations in our DFT code, 50 runs (110 to 111 atoms): 33 to 1,242 s each on 16 vCPUs (AMD EPYC).", "a batch of HSE06 single points in our DFT code, 6 runs (111 atoms): 419 to 788 s each on 16 vCPUs (AMD EPYC).", "a further HSE06 relaxation in our DFT code, 6 runs (111 atoms): 199 to 370 s each on 16 vCPUs (Intel Xeon).", "a further r²SCAN relaxation in our DFT code, 3 runs (111 atoms): 41 to 106 s each on 16 vCPUs (Intel Xeon).", "a further HSE06 relaxation in our DFT code, 2 runs (111 atoms): 775 to 847 s each on 8 vCPUs (Intel Xeon)."]}